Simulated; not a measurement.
{"formula": "C16H13ClINO", "space_group": "P-1", "property": "band gap", "method": {"name": "HSE06, without phonons or spin–orbit coupling, but for the values that name the coupling", "program": "dft", "known_error": ""}, "notes": ["HSE06's band edges were sought on its k-mesh, at points where the ground state's bands lie at or near their edges, and where its own levels pointed to a narrower gap. So a place that symmetry doesn't fix is usually taken from those bands, and is only rough.", "The change that spin–orbit coupling makes to the gap is from HSE06 made self-consistent with it.", "Coordinates of k are in the reciprocal axes of the conventional cell."], "structure": {"cell": {"a": 8.672, "b": 10.072, "c": 9.941, "alpha": 77.36, "beta": 66, "gamma": 65.69}, "sites": [["C", "2i", -0.0141, 0.3619, 0.446], ["C", "2i", 0.094, 0.829, 0.3104], ["C", "2i", 0.0848, 0.1405, 0.5921], ["C", "2i", 0.122, 0.2342, 0.4675], ["C", "2i", 0.1885, 0.6056, 0.4499], ["C", "2i", 0.1873, 0.5736, 0.9114], ["C", "2i", 0.2319, 0.7013, 0.3294], ["C", "2i", 0.2165, 0.4485, 0.8537], ["C", "2i", 0.2406, 0.5625, 0.0292], ["C", "2i", 0.2621, 0.1637, 0.7621], ["C", "2i", 0.2734, 0.8812, 0.56], ["C", "2i", 0.3011, 0.3098, 0.9113], ["C", "2i", 0.3228, 0.4257, 0.0891], ["C", "2i", 0.3215, 0.0227, 0.7004], ["C", "2i", 0.341, 0.177, 0.8478], ["C", "2i", 0.3539, 0.3001, 0.0303], ["H", "2i", 0.0173, 0.4366, 0.3517], ["H", "2i", 0.1236, 0.6801, 0.8645], ["H", "2i", 0.154, 0.256, 0.7374], ["H", "2i", 0.1494, 0.873, 0.5655], ["H", "2i", 0.178, 0.4576, 0.7605], ["H", "2i", 0.2208, 0.6608, 0.0718], ["H", "2i", 0.2607, 0.2074, 0.3907], ["H", "2i", 0.3697, 0.6747, 0.2516], ["H", "2i", 0.3658, 0.8767, 0.445], ["H", "2i", 0.3672, 0.4157, 0.1796], ["H", "2i", 0.3372, 0.7913, 0.6263], ["H", "2i", 0.4205, 0.1943, 0.0768], ["H", "2i", 0.4465, 0.0796, 0.8709], ["O", "2i", 0.4469, 0.914, 0.7204], ["N", "2i", 0.228, 0.0175, 0.6198], ["I", "2i", 0.1539, 0.9743, 0.1285], ["Cl", "2i", 0.3563, 0.4399, 0.4653]], "relaxed_in": "r²SCAN+rVV10", "starting_structure": "a measured one from the Crystallography Open Database"}, "values": {"band_gap_eV": 3.67, "gap_type": "indirect", "valence_top_at": "zone-boundary point k = (0.5, 0.5, 0.5)", "conduction_bottom_at": "near k = (0.09, −0.41, 0.37)", "least_direct_gap_eV": 3.74, "least_direct_gap_at": "near k = (0.23, 0.57, 0.41)", "band_gap_with_spin_orbit_eV": 3.66, "least_direct_gap_with_spin_orbit_eV": 3.73}, "ground_state": {"method": "r²SCAN+rVV10", "program": "dft", "energy_above_hull_meV_per_atom": 250, "band_gap_eV": 2.94, "band_gap_with_spin_orbit_eV": 2.93, "magnetic_order": "none"}, "notes_on_the_results": {"notes": ["The remaining notes are on the crystal's structure and ground state.", "Its volume ends 9% smaller than in the measured structure from which it began. The calculation leaves out thermal and zero-point expansion."]}, "run_times": {"this_property": ["HSE06 single point with band energies, 2 runs (66 atoms): 38 s (8 k-points, bands at 3 k-points) and 72 s (12 k-points, bands at 8 k-points) on 32 vCPUs (Intel Xeon).", "HSE06+SOC single point with band energies (66 atoms, 8 k-points, bands at 3 k-points): 2.3 min on 32 vCPUs (AMD EPYC).", "Together these used 2.2 vCPU-hours."]}}